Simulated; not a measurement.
{"film": "amorphous In–Ga–Zn oxide (In:Ga:Zn = 2:1:3)", "defect": "an oxygen vacancy", "method": "Plane-wave PAW DFT in VASP 6.6.1, with the potentials In_d, Ga_d_GW, Zn, O and H, at 450 eV, in a periodic amorphous cell of about 72 metal atoms, made self-consistent at the one k-point (¼, ¼, ¼). Each run begins with a rough one in PBEsol, which in a charged cell gives a BRMIX warning, as it starts from neutral atoms. Every run is a single point at a structure that r²SCAN relaxed in our DFT code, in a cell that a learned potential had quenched. A defect's structure is a minimum from a search about one site. It needn't be the lowest there, nor its charge the stable one. The cell has one defect for about 100 O, and a uniform background cancels any charge. Its O are matched to the perfect film's by the least movement, which also names any vacant site, and a distance from the defect is from the nearest of that site and its H. The O K edge is the absorption of X-rays by one O's 1s electron, in the dipole approximation, as the mean of three polarisations. The cell is made self-consistent, without spin, with a whole 1s electron or half of one taken from that O and from the cell, in the meta-GGA r²SCAN or LAK. With that density held, the empty levels are found at four special k-points. A line's energy is its level, plus the cost in total energy of the whole hole in the same functional, plus one constant for each method, which puts crystalline ZnO's highest peak at 537.6 eV, the median of seven published spectra, which span 1.1 eV. Lines are Gaussians, 1 eV wide at half height, and there are no vibrations or excitations of a second electron. Everything is for 528 to 548 eV. The edge is where the cross-section first reaches 0.25 Mb, the mean energy is weighted by it, and a peak is a maximum that stands out by 3% of the highest. An initial-state shift is the depth of r²SCAN's 1s level with no hole, less the mean in the perfect cell. For that, the levels of the half of the atoms that lie furthest from the defect are aligned with the perfect cell's. The O is the hydroxyl's, or at a vacancy the one within 4 Å whose level the vacancy changes most, up or down. It's compared with the O at the same site of the perfect film. A film's spectrum would be the mean over all its O. The initial-state shifts aren't corrected for the charged defect's periodic images or background. In, Ga and Zn count as bonded to O within 2.65, 2.35 and 2.5 Å, and to H within 2.45, 2.2 and 2.25, and H to O within 1.3.", "film's_making": "The film is modelled by 7 cubic, periodic and stoichiometric cells of 162 atoms, with no surface and no hydrogen of their own. A learned potential cooled each from a melt, at 10 K/ps from 1,900 to 700 K, at no pressure. 3 more of this film's cells were dropped for beginning to crystallise. r²SCAN relaxed the cells to zero pressure, though a cube keeps a shear stress of about 1 GPa, and aged them: it put a vacancy (neutral, and +2) or a proton at each O, or a hydride beside each metal atom, relaxed, undid that and relaxed again, and kept any form that was over 0.04 eV lower with no O–O or metal–metal bond. A wider search can still find lower ones. A sputtered or ALD film isn't made so, and its structure may differ.", "known_errors": "At three sites in r²SCAN with a whole hole, a 3×3×3 mesh in place of the four k-points changed the cross-section by 1% on average, and moved the edge and peaks by at most 0.1 eV, though a faint peak can come or go. No larger cell was tried, and no second code has repeated a spectrum.", "lab_check": "Six measured peaks of crystalline β-Ga₂O₃, In₂O₃ and Mg(OH)₂ were compared with our nearest ones. On the scale that we had fixed beforehand, from the highest peaks of ZnO and MgO, r²SCAN's with a whole hole were 1.0 eV off on average, or 30% of the peaks' spacing, which misses our bar of 15%. That matched different peaks of MgO, so after seeing the spectra we set the scale here on ZnO alone. On it the miss is 0.5 eV (15%) with a whole hole in either functional, which is no fresh test. Half a hole does as well on the oxides, but gives no separate first peak in the hydroxide. The heights weren't checked, and we found no measured spectrum of a film like these or of a defect.", "series": "O K edges: oxygen vacancies in amorphous In–Ga–Zn oxide (In:Ga:Zn = 2:1:3)", "cell": {"name": "cell 4, site 84", "atoms_with_no_defect": "In24 Ga12 Zn36 O90", "side_Å": 12.63, "film's_density_g/cm³": 6.06}, "charge": "+2", "metals_about_the_vacant_site_in_the_perfect_film": "InGaZn2", "atoms_within_4_Å_of_the_defect_or_described_below,_by_their_numbers_in_this_cell,_xyz_in_Å": "the vacant site: 0.00 0.00 0.00; Zn 42: 1.55 0.65 -1.26; O 84: -1.85 -0.39 -1.24; Zn 59: -0.15 0.43 2.23; In 14: -0.56 -2.04 -1.05; Ga 32: -1.48 1.40 -1.28; O 75: 0.95 -1.03 -2.11; O 132: 0.20 2.09 -1.48; O 123: 0.05 2.32 1.68; O 151: -2.17 0.44 1.90; O 143: -0.17 -1.59 2.47; O 146: 2.43 1.73 0.13; Zn 57: -2.44 -1.56 1.64; O 81: -1.68 -2.87 0.50; Zn 51: 1.09 3.22 0.28; O 91: 3.25 -1.24 -0.01; O 142: 0.86 -3.44 -0.14; O 94: -2.89 2.08 -0.27; O 155: 1.67 0.20 3.18; Zn 56: 2.99 0.99 1.86; Zn 43: 3.02 -1.22 -1.92; Zn 44: -3.77 0.36 0.60; Zn 53: -0.15 -3.55 1.54; Zn 41: 2.58 -2.91 0.68", "about_this_form": ["A wider search in r²SCAN has since found a lower form at this site and charge."], "O": "atom 75", "is": "the most changed O within 4 Å", "neighbours_(and_how_many_O_each_metal_has)": "Zn at 1.98 Å (4 O), Zn at 1.98 Å (4 O), Zn at 2.09 Å (4 O), In at 2.10 Å (5 O)", "from_the_defect_Å": 2.54, "in_the_perfect_film": "Zn at 1.90 Å (4 O), Zn at 1.93 Å (4 O), In at 2.11 Å (6 O)", "moved_from_there_Å": 0.38, "initial-state_shift_in_r²SCAN_eV": 0.32, "of_which_the_change_from_the_perfect_film_eV": 1.1, "absorption_in_the_perfect_film": {"cross-section_in_Mb_at_every_0.5_eV_from_528_eV": {"r²SCAN, whole hole": "0.00 0.00 0.00 0.01 0.03 0.06 0.12 0.19 0.29 0.48 0.71 0.82 0.84 0.84 0.79 0.71 0.73 0.86 0.97 0.87 0.70 0.65 0.64 0.58 0.56 0.56 0.54 0.49 0.43 0.35 0.32 0.31 0.30 0.31 0.33 0.34 0.33 0.31 0.30 0.30 0.30", "r²SCAN, half a hole": "0.00 0.00 0.01 0.03 0.07 0.11 0.16 0.20 0.32 0.50 0.67 0.78 0.83 0.85 0.80 0.75 0.80 0.97 1.08 1.01 0.94 0.88 0.79 0.76 0.77 0.76 0.73 0.66 0.52 0.45 0.41 0.37 0.36 0.37 0.39 0.41 0.39 0.35 0.34 0.34 0.35", "LAK, whole hole": "0.00 0.00 0.00 0.01 0.03 0.07 0.12 0.19 0.29 0.51 0.73 0.81 0.83 0.83 0.77 0.68 0.72 0.85 0.94 0.82 0.66 0.62 0.61 0.56 0.54 0.54 0.52 0.47 0.42 0.34 0.31 0.30 0.29 0.31 0.33 0.34 0.33 0.31 0.29 0.29 0.29"}, "peaks_in_eV_(and_Mb)": {"r²SCAN, whole hole": "533.9 (0.84), 537.0 (0.98), 545.6 (0.34)", "r²SCAN, half a hole": "534.4 (0.85), 537.0 (1.08), 545.5 (0.41)", "LAK, whole hole": "534.3 (0.84), 537.0 (0.94), 545.5 (0.34)"}, "edge_eV": {"r²SCAN, whole hole": 531.85, "r²SCAN, half a hole": 531.77, "LAK, whole hole": 531.86}, "mean_energy_eV": {"r²SCAN, whole hole": 538.35, "r²SCAN, half a hole": 538.58, "LAK, whole hole": 538.31}}, "absorption_with_the_defect": {"cross-section_in_Mb_at_every_0.5_eV_from_528_eV": {"r²SCAN, whole hole": "0.00 0.00 0.00 0.00 0.00 0.02 0.07 0.21 0.38 0.46 0.66 0.94 0.93 0.83 0.93 1.02 0.87 0.72 0.71 0.80 0.81 0.70 0.60 0.53 0.45 0.40 0.42 0.48 0.47 0.44 0.42 0.40 0.36 0.35 0.34 0.32 0.32 0.33 0.35 0.34 0.36", "r²SCAN, half a hole": "0.00 0.00 0.00 0.00 0.01 0.05 0.14 0.29 0.37 0.43 0.63 0.82 0.83 0.86 1.05 1.18 1.06 0.87 0.86 0.94 0.95 0.94 0.86 0.68 0.55 0.54 0.60 0.62 0.58 0.55 0.52 0.46 0.44 0.42 0.39 0.38 0.39 0.40 0.39 0.40 0.41", "LAK, whole hole": "0.00 0.00 0.00 0.00 0.00 0.03 0.10 0.26 0.39 0.46 0.69 0.92 0.87 0.82 0.94 1.00 0.82 0.67 0.69 0.78 0.78 0.67 0.57 0.51 0.44 0.39 0.40 0.45 0.45 0.43 0.41 0.39 0.35 0.34 0.33 0.32 0.32 0.33 0.34 0.33 0.35"}, "peaks_in_eV_(and_Mb)": {"r²SCAN, whole hole": "533.7 (0.97), 535.4 (1.02), 537.8 (0.83), 541.7 (0.48)", "r²SCAN, half a hole": "535.5 (1.18), 537.7 (0.95), 541.4 (0.62)", "LAK, whole hole": "533.6 (0.93), 535.3 (1.01), 537.7 (0.81), 541.7 (0.46)"}, "edge_eV": {"r²SCAN, whole hole": 531.61, "r²SCAN, half a hole": 531.36, "LAK, whole hole": 531.48}, "mean_energy_eV": {"r²SCAN, whole hole": 538.4, "r²SCAN, half a hole": 538.64, "LAK, whole hole": 538.35}}, "change_from_the_perfect_film_eV": {"edge": {"r²SCAN, whole hole": -0.23, "r²SCAN, half a hole": -0.41, "LAK, whole hole": -0.38}, "mean energy": {"r²SCAN, whole hole": 0.06, "r²SCAN, half a hole": 0.05, "LAK, whole hole": 0.03}}, "run_times": ["r²SCAN ground state, with core levels and field gradients, in VASP, 2 runs (161 to 162 atoms): 621 to 672 s each on 16 vCPUs (Intel Xeon).", "r²SCAN single point with a core hole, and its absorption at that density, in VASP, 2 runs (161 to 162 atoms): 1,072 to 1,986 s each on 16 vCPUs (AMD EPYC).", "r²SCAN single point with half a core hole, and its absorption at that density, in VASP, 2 runs (161 to 162 atoms): 1,532 to 2,003 s each on 16 vCPUs (AMD EPYC).", "LAK single point with a core hole, and its absorption at that density, in VASP, 2 runs (161 to 162 atoms): 1,339 to 1,723 s each on 16 vCPUs (Intel Xeon).", "LAK ground state, with core levels and field gradients, in VASP, 2 runs (161 to 162 atoms): 457 to 652 s each on 16 vCPUs (AMD EPYC, Intel Xeon)."]}